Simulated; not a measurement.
{"formula": "NaCu2UBr8", "space_group": "P-1", "property": "orbital make-up of the electronic states", "method": {"name": "r²SCAN+U (U = 1 eV on uranium), with Löwdin's projections of the states", "program": "dft", "known_error": "We haven't tested it with a U on an f shell, and without a U another choice of orbitals often changes a share by 10 to 60% of itself, and typically moves a centre by 0.1 eV, or by 0.3 for an early metal's d and 0.7 for a metal's p."}, "notes": ["The DFT code projects the states on free atoms' orbitals, made orthogonal by Löwdin's method, and our own script averages over energy, so counts and shares are approximate.", "A shell's centre is the mean energy of the middle 80% of its filled states, over all its element's atoms, and its marks are the means around their 10% and 90% points. Its count includes its share of the bonds, so a formally empty shell has one too.", "Energies are from the valence-band top, and states are counted down to −12 eV, or −17 for U 6d and Br 4p. A shell may have gaps between its marks, so its centre is a mean and needn't be a level. Weight in a distant band can pull a mark far out, and the centre too.", "The U lowers the filled states of the shell that it acts on and raises the empty ones, so these figures depend on its size.", "In reality the 5f states of U are much changed by spin–orbit coupling and by correlation, which are left out, so their figures are only a rough guide.", "The shares of the highest filled and the lowest empty state are means over any states that are degenerate with them. Those within 0.3 eV can differ, since a flatter band nearby can outweigh that state.", "The rest of the states lies in shells that aren't named, such as most elements' outer s, or in no orbital, as between the atoms. Most metals' empty p shells aren't projected on, so their neighbours' counts and shares take in part of that weight.", "The d shell of U is wide enough to take in part of the neighbours' states, so its weight in the filled states can be too high.", "These states are calculated without spin–orbit coupling, which would split Br 4p.", "The remaining notes are on the crystal's structure and ground state.", "r²SCAN binds monovalent Cu in halides too weakly against divalent Cu and the metal, by 0.3 to 0.5 eV for each Cu atom in our tests against measurement. So it makes the real CuCl, CuBr and CuI unstable, and halides with less Cu too stable.", "The ground state's moments on uranium are the spins alone, without the orbital moments that spin–orbit coupling brings. The real moments on uranium, and their order, may be quite different, or they may vanish.", "r²SCAN+U can choose the wrong magnetic order, or give one to a crystal that really has none."], "caution": "The crystal's structure or ground state is in some doubt; see the notes after the results.", "structure": {"cell": {"a": 6.856, "b": 7.066, "c": 8.417, "alpha": 69.6, "beta": 90.31, "gamma": 81.66}, "sites": [["Na", "1a", 0, 0, 0], ["Cu", "2i", 0.4667, 0.3782, 0.1487], ["U", "1b", 0, 0, 0.5], ["Br", "2i", 0.1249, 0.2317, 0.6687], ["Br", "2i", 0.1327, 0.2564, 0.1888], ["Br", "2i", 0.3687, 0.7448, 0.5698], ["Br", "2i", 0.3987, 0.7428, 0.0646]], "relaxed_in": "r²SCAN+U (U = 1 eV on uranium)", "starting_structure": "a calculated one from the Alexandria database"}, "values": {"filled_shells": {"Cu 3d": {"electrons_per_atom": 9.6, "centre_eV": -1.57, "lower_mark_eV": -3.3, "upper_mark_eV": -0.4}, "U 6d": {"electrons_per_atom": 2.2, "centre_eV": null, "lower_mark_eV": null, "upper_mark_eV": -1.6}, "U 5f": {"electrons_per_atom": 2.8, "centre_eV": -0.9, "lower_mark_eV": -2.2, "upper_mark_eV": -0.2}, "Br 4p": {"electrons_per_atom": 5.4, "centre_eV": -2.28, "lower_mark_eV": -3.8, "upper_mark_eV": -0.8}}, "shares_within_0.3_eV_of_the_valence_band_top_percent": {"Cu 3d": 41, "Br 4p": 37, "U 5f": 20, "the rest": 2}, "shares_within_0.3_eV_of_the_conduction_band_bottom_percent": {"Cu 3d": 58, "Br 4p": 38, "U 5f": 3, "U 6d": 1, "the rest": 1}, "shares_of_the_highest_filled_state_percent": {"Cu 3d": 37, "U 5f": 31, "Br 4p": 30, "the rest": 1}, "shares_of_the_lowest_empty_state_percent": {"Cu 3d": 62, "Br 4p": 34, "U 6d": 2, "the rest": 2}}, "ground_state": {"method": "r²SCAN+U", "program": "dft", "energy_above_hull_meV_per_atom": 30, "magnetic_order": "antiferromagnetic", "kind_of_order_is_decided_in_this_method": false}, "notes_on_the_results": {"notes": ["Part of U 6d lies far down, among the s bands, which pull its lower mark down to −14.4 eV, and can pull its centre too, which comes out at −4.40 eV, so neither is given as a value.", "The remaining notes are on the crystal's structure and ground state.", "The magnetic order is undecided, since the lowest states are too close to rank with confidence.", "The gap depends on the order: in r²SCAN+U and on the same k-points, another state, with a net moment of 1.0 μB per formula unit, has a gap that is 0.06 eV narrower.", "The electrons with a U may settle in several states, and this is the lowest that a search found in this cell.", "The crystal has moments on Cu, which has no U, and in our tests on such compounds the gap in r²SCAN+U was typically a third of HSE06's."]}, "run_times": {"this_property": ["r²SCAN+U single point with density of states (24 atoms, 60 k-points, 280-point k-mesh for the density of states, spin-polarised): 19 min on 16 vCPUs (Intel Xeon)."]}}